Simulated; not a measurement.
{"material": "amorphous Si₆₇Zn₂₇Sr₆ oxide", "family": "silicate glasses and oxynitrides", "design": {"base": "Si", "second": "Zn", "second_percent": 27, "third": "Sr", "third_percent": 6, "fourth": null, "fourth_percent": 0, "nitrogen": 0}, "nominal_atomic_percent": {"O": 62.55, "Si": 25.09, "Sr": 2.25, "Zn": 10.11}, "method": "One cell of this glass, which learned potentials quenched from the melt and DFT then relaxed. One cell's values scatter about the glass's. Springs kept the hot anions from pairing. So fast a quench leaves more disorder than a real glass has, and the composition may really crystallise or unmix. VASP then calculated the cells in r²SCAN+rVV10 at one k-point, without spin. A cell counts as relaxed if no force is over 0.15 eV/Å. A learned potential proposes how the ions follow a strain or a field, and directions in which it slides are pinned. That can leave one cell's modulus a fifth too high. The moduli are Voigt's averages, an upper bound. Neighbours are counted within 1.32 times the cation's usual distance to its three nearest anions, and their means are over the cations. The mean bond length averages each kind of bond's median. The formation energy is from the elements' crystals and molecules, whose runs had their own cutoff and k-meshes, with no correction. The electrons' responses are plain r²SCAN's. The spectrum is of independent electrons on a finer mesh, with the empty bands raised by HSE06's shift. Tauc's line is fitted where α is 30,000 to 200,000 per cm, and no gap is given where it ends well below the cells' lowest transitions. The index is at 633 nm, from ε∞ in a finite field, with that spectrum's dispersion.", "check_against_measurements": {"summary": "Against measurements on dense films and bulk glasses of oxides and oxynitrides, this method's mean error, and its root-mean-square error in a change, were: density 1% low and 5% (45 cases); Young's modulus 18% low and 21% (29 cases); index 1% high and 3% (34 cases); dielectric constant κ 3% low and 37% (76 cases); Tauc gap 13% low and 23% (31 cases, and 1 with no value). Over amorphous materials of all sorts, they were 1% high and 2% for 50 bond lengths, and 1% high and 13% for 53 coordination numbers. No formation energy or thermal conductivity was compared.", "properties": {"density": {"bar": "met", "least_change_taken_as_resolved": "12%"}, "Young's modulus": {"bar": "missed, with an error in a change of 21% (23% among films), against a bar of 11% and 64% for predicting no change", "least_change_taken_as_resolved": "26%"}, "refractive index": {"bar": "missed, with an error in a change of 4.1% among films, against a bar of 3.5% and 19% for predicting no change", "least_change_taken_as_resolved": "7%"}, "dielectric constant κ": {"bar": "missed, with an error in a change of 37% (45% among films), against a bar of 15% and 90% for predicting no change", "least_change_taken_as_resolved": "45%"}, "Tauc gap": {"bar": "missed, with an error in a change of 23%, against a bar of 9% and 39% for predicting no change", "least_change_taken_as_resolved": "26%"}, "mean bond length": {"bar": "missed, with an error in a change of 2.7% among films, against a bar of 2% and 22% for predicting no change", "least_change_taken_as_resolved": "4%"}, "mean coordination number": {"bar": "missed, with an error in a change of 13% (15% among films), against a bar of 10% and 69% for predicting no change", "least_change_taken_as_resolved": "17%"}}}, "atoms_in_the_cell": {"O": 62, "Si": 25, "Sr": 2, "Zn": 10}, "density_g_per_cm3": 3.073, "youngs_modulus_gpa": 67.589, "mean_coordination": 4.162, "mean_bond_length_angstrom": 1.808, "formation_energy_ev_per_atom": -2.721, "static_dielectric_constant": 5.878, "refractive_index": 1.581, "tauc_gap_ev": 4.767, "bulk_modulus_gpa": 46.166, "shear_modulus_gpa": 26.906, "electronic_dielectric_constant": 2.464, "hse06_gap_between_levels_at_gamma_ev": 5.329, "failures": [], "structure_from_the_learned_potential": {"cubic_cell_side_angstrom": 11.138, "positions_angstrom": {"O": [[1.344, 9.386, 8.767], [10.569, 7.802, 9.983], [5.865, 2.179, 10.883], [8.703, 6.124, 10.939], [8.981, 4.331, 1.731], [3.28, 6.976, 1.282], [2.976, 8.965, 3.144], [5.268, 3.505, 4.265], [4.429, 6.992, 3.759], [0.593, 7.08, 7.808], [1.041, 8.562, 5.744], [8.006, 6.72, 2.32], [1.912, 7.148, 10.142], [7.898, 3.949, 4.046], [1.034, 8.831, 1.57], [5.549, 5.193, 6.19], [0.394, 2.652, 9.852], [2.648, 11.137, 1.705], [6.538, 5.082, 0.865], [6.943, 1.633, 4.915], [5.197, 8.635, 1.732], [7.954, 2.772, 9.293], [3.479, 6.799, 7.497], [7.643, 9.371, 2.329], [1.959, 2.148, 3.222], [10.713, 6.333, 5.591], [4.317, 2.021, 1.844], [10.194, 0.247, 5.623], [6.788, 2.308, 2.32], [4.436, 7.511, 10.042], [3.446, 2.312, 6.336], [7.723, 4.418, 7.295], [10.812, 6.623, 1.204], [10.069, 4.157, 8.259], [5.525, 10.153, 3.808], [0.041, 0.422, 7.98], [10.628, 4.568, 3.748], [2.445, 10.971, 5.761], [4.847, 0.066, 6.706], [6.744, 0.404, 9.127], [7.992, 8.058, 4.567], [5.204, 8.616, 7.748], [0.968, 6.765, 3.389], [3.713, 5.116, 10.545], [0.761, 10.651, 3.387], [5.895, 6.055, 8.588], [10.765, 1.449, 1.062], [1.15, 0.259, 10.355], [9.168, 2.086, 7.031], [7.359, 9.786, 6.443], [9.656, 2.211, 3.47], [5.476, 2.744, 8.376], [9.649, 8.467, 6.668], [10.001, 8.359, 2.974], [5.996, 0.002, 1.319], [7.477, 7.044, 6.826], [0.003, 5.208, 10.3], [1.641, 4.323, 8.388], [0.552, 2.392, 6.21], [2.7, 0.581, 8.273], [2.124, 2.258, 0.549], [1.78, 4.938, 5.192]], "Si": [[0.691, 1.644, 11.087], [0.16, 7.667, 2.297], [6.68, 2.86, 3.839], [1.307, 11.009, 8.812], [3.991, 7.84, 2.46], [0.258, 4.111, 9.161], [2.771, 1.624, 1.928], [10.284, 6.445, 10.846], [8.719, 3.347, 7.992], [6.524, 1.946, 9.36], [6.083, 9.868, 2.336], [1.85, 9.942, 2.444], [9.321, 3.778, 3.214], [5.774, 1.599, 1.273], [0.488, 5.62, 4.452], [6.727, 5.678, 7.176], [8.402, 8.12, 3.018], [11.037, 7.681, 6.418], [8.024, 5.543, 1.187], [3.359, 0.715, 6.72], [4.687, 7.29, 8.438], [8.101, 8.387, 6.141], [10.653, 1.351, 6.753], [0.856, 7.911, 9.207], [3.283, 6.649, 10.833]], "Sr": [[3.298, 2.932, 9.534], [3.625, 8.745, 5.66]], "Zn": [[0.664, 10.362, 5.276], [0.091, 1.28, 2.885], [2.083, 5.586, 7.067], [1.981, 2.887, 5.069], [5.173, 3.218, 6.457], [5.056, 5.374, 4.295], [8.782, 1.236, 4.889], [5.662, 5.285, 10.432], [6.122, 10.227, 8.033], [6.218, 10.97, 5.323]]}}, "structure_relaxed_by_dft": {"cubic_cell_side_angstrom": 11.089, "positions_angstrom": {"O": [[1.38, 9.304, 8.742], [10.506, 7.745, 9.912], [5.861, 2.222, 10.847], [8.616, 6.086, 10.873], [8.93, 4.311, 1.717], [3.273, 6.913, 1.295], [2.959, 8.942, 3.116], [5.221, 3.492, 4.271], [4.419, 6.994, 3.764], [0.606, 7.009, 7.765], [1.083, 8.5, 5.712], [7.959, 6.704, 2.31], [1.894, 7.061, 10.118], [7.862, 3.97, 4.049], [1.031, 8.793, 1.522], [5.512, 5.216, 6.155], [0.347, 2.609, 9.746], [2.639, 0.024, 1.667], [6.464, 5.05, 0.902], [6.908, 1.651, 4.934], [5.181, 8.61, 1.712], [7.942, 2.827, 9.273], [3.472, 6.776, 7.483], [7.625, 9.364, 2.333], [1.926, 2.156, 3.204], [10.672, 6.294, 5.534], [4.28, 2.064, 1.815], [10.148, 0.218, 5.591], [6.76, 2.319, 2.336], [4.416, 7.475, 10.019], [3.43, 2.318, 6.34], [7.677, 4.376, 7.205], [10.728, 6.589, 1.19], [10.036, 4.18, 8.152], [5.492, 10.123, 3.799], [0.024, 0.35, 7.951], [10.609, 4.525, 3.707], [2.442, 10.938, 5.713], [4.829, 0.064, 6.711], [6.745, 0.441, 9.092], [7.948, 8.021, 4.561], [5.224, 8.573, 7.733], [0.997, 6.725, 3.342], [3.71, 5.052, 10.496], [0.746, 10.61, 3.344], [5.885, 6.01, 8.565], [10.64, 1.459, 1.033], [1.117, 0.239, 10.328], [9.119, 2.044, 7.027], [7.357, 9.772, 6.428], [9.585, 2.194, 3.465], [5.469, 2.78, 8.352], [9.644, 8.44, 6.637], [9.973, 8.316, 2.984], [5.956, 0.034, 1.315], [7.484, 7.025, 6.836], [11.054, 5.144, 10.26], [1.654, 4.302, 8.352], [0.55, 2.359, 6.223], [2.679, 0.564, 8.246], [2.055, 2.277, 0.535], [1.806, 4.906, 5.151]], "Si": [[0.632, 1.639, 11.016], [0.166, 7.63, 2.267], [6.648, 2.873, 3.853], [1.298, 10.923, 8.792], [3.978, 7.814, 2.446], [0.253, 4.09, 9.088], [2.736, 1.65, 1.902], [10.202, 6.396, 10.783], [8.69, 3.346, 7.935], [6.523, 1.98, 9.331], [6.059, 9.844, 2.325], [1.84, 9.91, 2.4], [9.274, 3.765, 3.2], [5.748, 1.631, 1.276], [0.513, 5.585, 4.406], [6.707, 5.664, 7.139], [8.369, 8.096, 3.014], [11.016, 7.629, 6.378], [7.956, 5.519, 1.188], [3.343, 0.715, 6.701], [4.687, 7.254, 8.423], [8.09, 8.366, 6.13], [10.598, 1.304, 6.742], [0.862, 7.834, 9.168], [3.279, 6.582, 10.797]], "Sr": [[3.27, 2.886, 9.475], [3.654, 8.71, 5.633]], "Zn": [[0.676, 10.296, 5.231], [0.055, 1.274, 2.847], [2.112, 5.548, 7.022], [1.957, 2.851, 5.054], [5.151, 3.233, 6.441], [5.002, 5.357, 4.266], [8.731, 1.209, 4.881], [5.656, 5.168, 10.369], [6.125, 10.186, 8.034], [6.182, 10.939, 5.319]]}}, "run_times": ["melt and quench on the learned potential PET-MAD-S 1.6 (with VASP's single points, to correct its pressure), 6 runs (99 to 101 atoms): 4,803 to 6,194 s each on 4 vCPUs (Intel Xeon).", "r²SCAN+rVV10 relaxation in VASP, 6 runs (99 to 101 atoms): 1,002 to 2,477 s each on 16 vCPUs (AMD EPYC).", "r²SCAN response to a field in VASP, 4 runs (99 to 101 atoms): 720 to 2,359 s each on 16 vCPUs (AMD EPYC, Intel Xeon).", "r²SCAN+rVV10 force constants in VASP, 4 runs (99 to 101 atoms): 851 to 1,544 s each on 16 vCPUs (AMD EPYC).", "r²SCAN+rVV10 elastic constants in VASP, 6 runs (99 to 101 atoms): 1,642 to 2,959 s each on 16 vCPUs (AMD EPYC, Intel Xeon).", "HSE06 levels in VASP, 4 runs (99 to 101 atoms): 145 to 303 s each on 16 vCPUs (AMD EPYC, Intel Xeon).", "r²SCAN optical spectrum in VASP, 4 runs (99 to 101 atoms): 713 to 978 s each on 16 vCPUs (AMD EPYC).", "r²SCAN response to a field in VASP (again, by damped steps, as the Born charges had missed their sum rule), 2 runs (99 atoms): 2,012 to 2,390 s each on 16 vCPUs (AMD EPYC, Intel Xeon)."]}